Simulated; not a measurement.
{"formula": "NdRhZn", "space_group": "Pnma", "property": "Bader charges", "method": {"name": "r²SCAN, with Bader's analysis of the density", "program": "our DFT code", "known_error": "In our tests on ten compounds of lanthanides with 4f in the core, our DFT code's charge on the lanthanide was 0.03 to 0.08 e higher than VASP's, and no other element's differed by more."}, "notes": ["Sites are numbered by element in the order of the structure's list, and are given only where an element's atoms differ by 0.05 e or more.", "A Bader charge is not an oxidation state: in a salt it's usually smaller, and in an alloy it also counts how the atoms share the space.", "Our own script averages the atoms' charges, and gives any maximum of the density on a bond between two like atoms of a non-metal or metalloid to those atoms.", "Electrons between the atoms, as in an electride, count as an atom's unless the density has a maximum there.", "The remaining notes are on the crystal's structure and ground state.", "Nd is calculated as trivalent, with its 4f electrons held in the core, so their moment and levels are left out. Its PAW file is pslibrary's, regenerated with an added f projector that was set by agreement with VASP."], "structure": {"cell": {"a": 7.253, "b": 4.01, "c": 16.387}, "sites": [["Nd", "4c", 0.0465, 0.25, 0.2169], ["Nd", "4c", 0.168, 0.25, 0.4398], ["Rh", "4c", 0.2408, 0.25, 0.0655], ["Rh", "4c", 0.2485, 0.25, 0.8144], ["Zn", "4c", 0.1261, 0.25, 0.6496], ["Zn", "4c", 0.4988, 0.25, 0.5601]], "relaxed_in": "r²SCAN", "starting_structure": "a calculated one from the Materials Project"}, "values": {"mean_charges_e": {"Nd": 1.42, "Rh": -1.33, "Zn": -0.08}, "charges_of_unlike_sites_e": {"Rh1": -1.25, "Rh2": -1.42, "Zn1": -0.13, "Zn2": -0.04}, "mean_basin_volumes_Å3": {"Nd": 19.6, "Rh": 23.6, "Zn": 16.4}}, "ground_state": {"method": "r²SCAN", "program": "our DFT code", "energy_above_hull_meV_per_atom": 0, "magnetic_order_without_4f_moments": "none"}, "run_times": {"this_property": ["Our DFT code, r²SCAN single point with Bader charges (24 atoms, 180 k-points): 45 s on 16 vCPUs (AMD EPYC)."]}}